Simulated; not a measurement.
{"formula": "Rb2TbYO4", "space_group": "P-3m1", "property": "point defect", "of": {"defect": "Ba on Rb's site"}, "method": {"name": "r²SCAN supercell at one k-point, searched from several starting structures in PBEsol, corrected for its size, and set against HSE06's band edges", "program": "VASP 6.6.1, with our DFT code for the band edges and the permittivity, and pydefect 0.10.1 for the correction"}, "notes": ["Charges from +1 to −1 were calculated, in a supercell of 72 atoms whose images lie 10.5 Å apart. There, at one mean-value k-point, away from Γ, VASP relaxed eleven defect structures with PBEsol, and then, with r²SCAN, the best at each charge that the defect held. A relaxation stops, often at its first step in the second functional, once it is predicted to gain under 4 meV more in the first or 8 meV in the second, and that gain is counted. One that runs out of steps may have up to 50 meV left. The size correction (after Kumagai and Oba) uses a static permittivity of 9.9 to 15.9 by axis.", "Aligned by the mean electrostatic potential, HSE06's valence-band top lies 0.73 eV below r²SCAN's, and its conduction-band bottom 0.26 eV above r²SCAN's, whose gap is 4.32 eV with the supercell's settings. The 4f electrons of Tb are held in the core, so any band edge, level or trapping that they would bring is left out. Unless it is said below, a deep level stays put while those edges move, so its depth changes by that edge's shift.", "The competing phases have Tb only as trivalent, so a real phase with another valence could raise the defect's least cost.", "The remaining notes are on the crystal's structure and ground state.", "Tb is calculated as trivalent, with its 4f electrons held in the core, so their moment and levels are left out. Its PAW file is pslibrary's, regenerated with an added f projector that was set by agreement with VASP.", "Tb's filled 4f level can really lie above the anions' bands, and narrow the gap greatly.", "The gap in r²SCAN is usually too narrow, unless a real 4f level lies inside it."], "caution": "Some of these results are doubtful; see the notes after them.", "structure": {"cell": {"a": 3.489, "c": 13.017}, "sites": [["Rb", "2d", "1/3", "2/3", 0.2505], ["Tb", "1a", 0, 0, 0], ["Y", "1b", 0, 0, 0.5], ["O", "2d", "1/3", "2/3", 0.5877], ["O", "2d", "1/3", "2/3", 0.9112]], "relaxed_in": "r²SCAN", "starting_structure": "a calculated one from the Open Quantum Materials Database"}, "values": {"host_band_gap_eV": 5.31, "stable_charges": [1, 0], "further_charges_may_be_stable": true, "transition_levels": [{"charges": "+1/0", "above_valence_band_eV": null, "below_conduction_band_eV": null}], "formation_energy_with_fermi_level_at_valence_band_top_eV": {"+1": -2.87, "0": null, "-1": 7.21}, "formation_energy_with_fermi_level_in_mid_gap_eV": -0.21, "growth_for_these_energies": {"favours_the_defect": "most", "chemical_potentials_from_elements_at_0_K_eV": {"Ba": -1.46, "Rb": 0.0}, "in_equilibrium_with": ["elemental Rb", "solid RbYO₂ from the Materials Project", "solid BaTb₂O₄ from the Materials Project"]}, "unpaired_electrons": {"+1": 0, "0": 1}}, "ground_state": {"method": "r²SCAN", "program": "our DFT code", "energy_above_hull_meV_per_atom": 0, "magnetic_order_without_4f_moments": "none"}, "notes_on_the_results": {"notes": ["It isn't known whether the defect can turn negative.", "At a charge of +1, it has 6 O at 2.79 Å and 6 Rb at 3.54 Å, where Rb had 6 O at 2.91 Å and 6 Rb at 3.49 Å. At a charge of 0 the defect has the localised electron. 35% of its orbital is on one Ba, with 22% in all on two Rb nearby. The Ba's 6 bonds to O, of 2.79 Å, change by between −0.04 and +0.16 Å.", "The following capture's numbers are only for information, and aren't settled, since the energy of one of its two charges isn't. At a charge of 0 the defect can capture a hole from the valence-band top, which frees 4.63 eV. The atoms then move, by 2.3 amu^½ Å in mass-weighted distance, and give 0.68 eV to phonons, so the emission peaks at 3.94 eV. Of that relaxation, 0.37 eV is the correction for the cell's size, mostly for the ions' polarisation beyond it. The motion and its forces are only those within the cell. By the forces that set off that motion, the phonons' mean energy is 47 meV, and so the Huang–Rhys factor is 14. That makes the band 0.42 eV wide at half its height in the cold, and 0.50 eV at 300 K. The two states' parabolas cross 5.7 eV up, which is the classical barrier to capture without light. Any error in HSE06's gap passes into these energies.", "At a charge of 0 the electron is loosely trapped. In our tests such ones came out up to 1.1 eV deeper than in HSE06, so that charge's energy and levels aren't settled.", "These numbers aren't settled, and are only for information. With the Fermi level at the valence-band top, the formation energy came out at 1.76 eV at a charge of 0. A localised carrier's energy is from an orbital of the distorted cell without it, and moves with its band edge from r²SCAN to HSE06. Counted from the valence-band top, the runs put the level (+1/0) at 4.63 eV.", "O₂ is taken as no richer than at 1000 K and 1 bar, and all else is at 0 K. With the Fermi level less than 2.87 eV above the valence-band top its energy is below zero, so it would form until it had pushed the Fermi level back.", "Only the nearest neighbours are listed, so longer bonds may be left out. HSE06 often makes so wide a gap too narrow, by a few tenths of an eV or, in the widest, by over 2 eV, so levels may lie further from one edge or both than is given, and one just inside the true gap may be missed. The edges' error also passes into the formation energies of charged states, and of those with a shallow or localised carrier."], "on_the_method": {"known_error": "Twenty donors' levels were 0.15 eV from measured ones on average, but the seven deeper than 0.1 eV were 0.4 off and the worst 1.4; formation energies were 0.5 eV off for Schottky and Frenkel pairs, nearly all in halides, and a like calculation of neutral oxygen vacancies was 0.8 eV off."}}, "run_times": {"this_property": ["Our DFT code, r²SCAN single point (8 atoms, 98 k-points): 7 s on 4 vCPUs (Intel Xeon).", "Our DFT code, HSE06 single point with band energies (8 atoms, 54 k-points, bands at 2 k-points): 17 s on 16 vCPUs (AMD EPYC).", "Our DFT code, r²SCAN single point with band energies (8 atoms, 225 k-points, bands at 4 k-points): 11 s on 4 vCPUs (Intel Xeon).", "Our DFT code, r²SCAN DFPT Γ-point phonons, permittivity and Born charges with their ground state (8 atoms, 98 k-points, 128-point k-mesh for the field's response in a reduced basis, 576-point k-mesh for the sum of the electric susceptibility): 57 s on 16 vCPUs (AMD EPYC).", "pydefect, finite-size charge corrections, 17 runs: 2 to 6 s each on 4 vCPUs (AMD EPYC), summing to 47 s.", "Its runs, timed or not, include those on the perfect crystal, and any on an element, but not those behind its hull of competing phases."]}}